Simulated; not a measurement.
{"formula": "Sr2Zn5Ge3", "space_group": "Ibam", "property": "relaxed structure and formation energy", "method": {"name": "r²SCAN", "program": "dft", "known_error": "On alloys and other crystals with few anions or none in our tests, it missed measured formation enthalpies by 0.05 eV per atom and volumes by 1.5% on average. Its competing phases and elements may have used any of our builds. Put on one zero, their energies agreed within 0.13 meV per atom in nine of ten, but about one magnetic run in fifty ended in another state."}, "notes": ["A learned potential took the relaxation's first steps, and DFT finished it. No distortion of lower symmetry was looked for, except any that an order of spins or orbitals brings, so the crystal may be unstable against one.", "The hull is built from a list of measured and predicted phases of these elements, in the same method. Most of those were relaxed by a learned potential and then loosely by DFT, which in a few left the potential's cell as it was.", "The states at the Fermi level are averaged over about 0.1 eV.", "A label such as Zn1 counts that element's sites, in the structure's order.", "The formation energy is relative to fcc Sr (ferromagnetic in r²SCAN, unlike the real metal; the moments lower that metal by about 8 meV per Sr atom), hcp Zn and diamond Ge."], "structure": {"cell": {"a": 10.768, "b": 12.258, "c": 6.038}, "sites": [["Sr", "8j", 0.2429, 0.376, 0], ["Zn", "4a", 0, 0, 0.25], ["Zn", "8g", 0, 0.2388, 0.25], ["Zn", "8j", 0.1257, 0.6291, 0], ["Ge", "4b", 0.5, 0, 0.25], ["Ge", "8j", 0.1398, 0.1233, 0]], "relaxed_in": "r²SCAN", "before_relaxation": {"source": "a calculated one from the Alexandria database", "space_group": "Ibam", "cell": {"a": 10.889, "b": 12.381, "c": 6.098}, "sites": [["Sr", "8j", 0.2438, 0.376, 0], ["Zn", "4a", 0, 0, 0.25], ["Zn", "8g", 0, 0.2393, 0.25], ["Zn", "8j", 0.1266, 0.6299, 0], ["Ge", "4b", 0.5, 0, 0.25], ["Ge", "8j", 0.1398, 0.1231, 0]]}}, "values": {"formation_energy_eV_per_atom": -0.415, "energy_above_hull_meV_per_atom": 6, "cohesive_energy_eV_per_atom": 2.67, "band_gap_eV": 0.0, "states_at_fermi_level_per_eV_per_atom": 0.25, "unenhanced_sommerfeld_coefficient_mJ_per_K2_per_mol_of_atoms": 0.59, "density_g_per_cm3": 6.0, "volume_Å3_per_atom": 19.93, "magnetic_order": "none", "dimensions_of_bonding": 3, "is_polar": false, "nearest_neighbours_Å": {"Zn–Ge": 2.53, "Sr–Ge": 3.27}, "neighbours": {"Sr": "6 Ge at 3.27 to 3.38 Å and 10 Zn at 3.27 to 3.50 Å", "Zn1": "4 Ge at 2.61 Å, 4 Zn (2 at 2.93 and 2 at 3.02 Å) and 4 Sr at 3.50 Å", "Zn2": "3 Ge (2 at 2.56 and 1 at 3.20 Å), 5 Zn (2 at 2.59, 1 at 2.93 and 2 at 3.02 Å) and 4 Sr (2 at 3.45 and 2 at 3.46 Å)", "Zn3": "3 Ge (1 at 2.53 and 2 at 2.57 Å), 2 Zn at 2.59 Å and 4 Sr (2 at 3.27, 1 at 3.34 and 1 at 3.35 Å)", "Ge1": "6 Zn (4 at 2.57 and 2 at 3.20 Å), 2 Ge at 3.02 Å and 4 Sr at 3.38 Å [distorted cuboctahedron]", "Ge2": "5 Zn (1 at 2.53, 2 at 2.56 and 2 at 2.61 Å) and 4 Sr (2 at 3.27, 1 at 3.28 and 1 at 3.29 Å)"}, "lowest_mixture_of_other_formulas": [{"formula": "SrZn2Ge2", "space_group": "P4/nmm", "share_of_atoms": 0.578, "formation_energy_eV_per_atom": -0.422, "structure_is_by_analogy": true}, {"formula": "Sr4Zn51", "space_group": "R-3", "share_of_atoms": 0.216, "formation_energy_eV_per_atom": -0.219, "structure_is_from": "the Materials Project"}, {"formula": "SrZnGe", "space_group": "P6_3/mmc", "share_of_atoms": 0.206, "formation_energy_eV_per_atom": -0.63, "structure_is_by_analogy": true}], "energy_above_that_mixture_meV_per_atom": 6}, "notes_on_the_results": {"notes": ["Another structure of this formula, one built by analogy with a form of Sr₂Zn₅Si₃, in space group P4mm, lies 4 meV per atom below the crystal, which counts as a tie, and has nearly the same volume.", "No lower state came from starting with parallel spins.", "Its electrons could fill whole bands, but these overlap the next by at least 0.97 eV."]}, "run_times": {"relaxation_and_ground_state": ["The learned potential PET-MAD, first guess at the structure, which DFT may not use (20 atoms): 26 s on 4 vCPUs (Intel Xeon).", "r²SCAN single point, 2 runs (20 atoms): 28 s (96 k-points, light settings) and 37 s (24 k-points, spin-polarised) on 4 vCPUs (Intel Xeon).", "r²SCAN single point, 3 runs (20 atoms): from 13 s (96 k-points, spin-polarised, light settings) to 31 s (256 k-points) on 16 vCPUs (Intel Xeon), summing to 67 s.", "r²SCAN relaxation, 2 runs (20 atoms): 20 s (96 k-points, 5 steps) and 36 s (256 k-points, 4 steps) on 16 vCPUs (Intel Xeon).", "r²SCAN single point with band energies (20 atoms, 144 k-points, bands at 117 k-points): 33 s on 16 vCPUs (Intel Xeon).", "Together these used 48 vCPU-minutes."]}}